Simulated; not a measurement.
{"formula": "Ta4VRu5", "space_group": "P4/mmm", "property": "Bader charges", "method": {"name": "r²SCAN, with Bader's analysis of the density", "program": "our DFT code", "known_error": "In our tests on over 100 crystals, our DFT code's and VASP's mean charges of an element differed by 0.01 e in the median, and by about 0.3 e at most, in perchlorates, where our DFT code's match a calculation with all the electrons."}, "notes": ["Sites are numbered by element in the order of the structure's list, and are given only where an element's atoms differ by 0.05 e or more.", "A Bader charge is not an oxidation state: in a salt it's usually smaller, and in an alloy it also counts how the atoms share the space.", "Our own script averages the atoms' charges, and gives any maximum of the density on a bond between two like atoms of a non-metal or metalloid to those atoms.", "Electrons between the atoms, as in an electride, count as an atom's unless the density has a maximum there.", "The values leave out spin–orbit coupling."], "structure": {"cell": {"a": 3.011, "c": 16.839}, "sites": [["Ta", "2g", 0, 0, 0.1934], ["Ta", "2g", 0, 0, 0.3981], ["V", "1a", 0, 0, 0], ["Ru", "1d", 0.5, 0.5, 0.5], ["Ru", "2h", 0.5, 0.5, 0.0855], ["Ru", "2h", 0.5, 0.5, 0.3007]], "relaxed_in": "r²SCAN", "starting_structure": "a calculated one from the Alexandria database"}, "values": {"mean_charges_e": {"Ta": 1.17, "V": 1.15, "Ru": -1.16}, "charges_of_unlike_sites_e": {"Ta1": 1.1, "Ta2": 1.23, "Ru1": -1.2, "Ru2": -1.12, "Ru3": -1.18}, "mean_basin_volumes_Å3": {"Ta": 13.6, "V": 9.2, "Ru": 17.8}}, "ground_state": {"method": "r²SCAN", "program": "our DFT code", "energy_above_hull_meV_per_atom": 79, "magnetic_order": "none"}, "run_times": {"this_property": ["Our DFT code, r²SCAN single point with Bader charges (10 atoms, 576 k-points): 35 s on 4 vCPUs (Intel Xeon)."]}}